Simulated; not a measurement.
{"formula": "KSrRhO3", "space_group": "C2/m", "property": "band gap", "method": {"name": "HSE06, without phonons or spin–orbit coupling", "program": "dft", "known_error": "In our tests HSE06 left no gap in two magnets that are measured to have one of about 1 eV or more."}, "notes": ["The calculation keeps the crystal's symmetry, so it could miss a gap that needs orbitals or charges to order, or atoms to pair.", "Spin–orbit coupling, which is left out, can open a gap in a partly filled 4d or 5d shell.", "The remaining notes are on the crystal's structure and ground state.", "Without a U, r²SCAN can turn an insulating oxide or halide with moments into a metal.", "r²SCAN can give a metal moments that are too large, or that the real one lacks, and can choose the wrong order."], "caution": "The crystal's structure or ground state is in some doubt; see the notes after the results.", "values": {"band_gap_eV": 0.0}, "structure": {"cell": {"a": 13.381, "b": 3.941, "c": 7.575, "beta": 105.94}, "sites": [["K", "4i", 0.1452, 0, 0.0675], ["Sr", "4i", 0.1518, 0, 0.5792], ["Rh", "4i", 0.496, 0, 0.7298], ["O", "4i", 0.0041, 0, 0.2781], ["O", "4i", 0.3451, 0, 0.6439], ["O", "4i", 0.3552, 0, 0.206]], "relaxed_in": "r²SCAN", "starting_structure": "a calculated one from the Alexandria database"}, "ground_state": {"method": "r²SCAN", "program": "dft", "energy_above_hull_meV_per_atom": 49, "band_gap_eV": 0.0, "magnetic_order": "antiferromagnetic"}, "notes_on_the_results": {"notes": ["The valence and conduction bands overlap, by at least 0.67 eV.", "The remaining notes are on the crystal's structure and ground state.", "The ground state leaves out spin–orbit coupling, which is strong on Rh, and can change or remove the moments, and with them the order and any gap."]}, "run_times": {"this_property": ["HSE06 single point with band energies, 2 runs (12 atoms, 80 k-points, bands at 5 k-points, spin-polarised): 1.8 to 2.8 min each on 16 vCPUs (Intel Xeon).", "PBEsol+U single point, 4 runs (12 atoms, 16 k-points, spin-polarised): 10 to 19 s each on 4 vCPUs (Intel Xeon), summing to 57 s.", "PBEsol+U search for the lowest filling of the orbitals (12 atoms, 16 k-points, spin-polarised, light settings): 1.7 min on 4 vCPUs (Intel Xeon).", "Together these used 84 vCPU-minutes."]}}